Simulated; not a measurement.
{"material": "P6₃/mmc Nb₄AlC₃(0001) on P-62m TaN(11-20)", "family": "joints between two conductors", "design": {"substrate": "TaN", "film": "Nb4AlC3", "fit": 1}, "method": "One abrupt interface between two stoichiometric slabs in vacuum, at 0 K, with the film strained to the substrate. Indices are on the axes of each space group's standard setting. Each crystal was relaxed beforehand in r²SCAN+rVV10 in VASP. The learned potential PET-MAD ranked its faces and endings, and with D3 chose the arrangement, and but for magnetic metals and some other magnets set the film's thinning and inner displacements and each slab's far face, which DFT holds as they are. r²SCAN+rVV10 in our DFT code (PAW, 480 eV, dipole correction) relaxed up to 6 Å on each side of the interface, and the same atoms of each slab alone, for up to three pairs of endings. The values are those of the pair with the highest work of separation less the cost of its two cuts, which is the potential's less what the bare slabs gain in DFT. That pair's bare substrate is then looked up in a table, made once beforehand, of the slabs that this library's calculations relaxed for the same cut of that face. The lowest in the same cell and on the same k-mesh is taken, unless one on another mesh, or in a smaller cell that tiles this one, is clearly lower. Any with more paired anions is passed over. The table's slab is run as it stands, in this cell and on this k-mesh, and here it's 0.44 J/m² lower than the search's own. So the work of separation, the substrate's bare levels and the contact potential are that slab's. The bare film is the search's own, and may not be its lowest.", "check_against_measurements": {"summary": "The works were compared with published values for 30 pairs. The 6 pairs of solid elements, whose values rest on estimated surface energies, were 0.27 J/m² off (root mean square), but the 24 of a metal on a carbide, nitride or boride, mostly measured as liquid drops and then raised by 28% (the median by which the solid metals' calculated surface energies exceed their liquids' measured surface tensions), were 1.3 J/m² too high on average, and their differences hardly beat predicting none (1.15 against 1.26 J/m²). The work functions of 41 faces, nearly all of elements, were 0.31 eV off, and 0.11 eV too low on average. Works between other compounds, and the distance, are unchecked. About a fifth of the library was added after this comparison: most of its magnets, ordered alloys and semimetals, every crystal of over 24 atoms, and those with Pr, Nd or a noble gas.", "properties": {"work of separation": {"bar": "missed, with an error in a change of 1.18 J/m², against a bar of 0.45 and 1.44 for predicting no change", "least_change_taken_as_resolved": "1.45 J/m²"}, "contact potential": {"bar": "missed, with an error in a change of 0.41 eV, against a bar of 0.30 and 0.82 for predicting no change", "least_change_taken_as_resolved": "0.45 eV"}}}, "warnings": ["Nothing tests how far the two crystals would react in time, or whether this interface could be grown. Other faces, endings or oxygen contents can give very different values."], "caution": "Some of these results are doubtful; see the notes after them.", "substrate": {"formula": "TaN", "space_group": "P-62m", "lattice_lengths_A": [5.193, 5.193, 2.905], "face": "(11-20)", "cells_in_the_ending": 1, "outer_planes_before_relaxing": "N₂, N at 0.5 Å, Ta₃ at 1.0 Å, N₂ at 2.6 Å", "on_the_relaxed_bare_face": "each element's outermost atom lies at a depth of 0.0 Å for N and 0.6 Å for Ta", "bare_work_function_eV": 5.09}, "film": {"formula": "Nb4AlC3", "space_group": "P6_3/mmc", "lattice_lengths_A": [3.135, 3.135, 24.262], "face": "(0001)", "cells_in_the_ending": 1, "outer_planes_before_relaxing": "Nb, C at 1.2 Å, Nb at 2.5 Å", "on_the_relaxed_bare_face": "each element's outermost atom lies at a depth of 0.0 Å for Nb, 1.1 Å for C and 9.7 Å for Al", "note": "The lattice lengths are the unstrained crystal's, and the bare levels the strained film's.", "bare_work_function_eV": 4.58}, "fit": "12 cells of Nb₄AlC₃(0001) on 4 of TaN(11-20), with [1-210] along [1-101], in 104.5 Å² and 216 atoms; the film is strained by +3.2% and −0.9% in the plane and −0.8% along its normal", "values": {"work_of_separation_J_per_m2": null, "shortest_distance_across_A": 2.04, "contact_potential_eV": -0.5}, "standard_errors": {}, "definitions": {"work_of_separation_J_per_m2": "The energy to part the interface into two relaxed slabs, with the film still strained.", "shortest_distance_across_A": "The shortest distance between an atom of the substrate and one of the film.", "contact_potential_eV": "The film's work function less the substrate's, on the bare faces that join."}, "search": ["TaN ends, before relaxing and in one cell of its face, in N₂, N at 0.5 Å, Ta₃ at 1.0 Å, N₂ at 2.6 Å", "Nb₄AlC₃ ends, before relaxing and in one cell of its face, in Nb, C at 1.2 Å, Nb at 2.5 Å"], "other_endings": ["with Nb₄AlC₃ ending in Al, Nb at 2.3 Å, the search's own cells rank 0.93 J/m² behind in the same DFT, and that pair was taken no further"], "bonding": "shortest distance across 2.04 Å (Nb–N, the film's atom first); contacts within 1.17 times their covalent radii and 0.7 Å of both atoms' shortest: Nb–N 18.2 per nm² at 2.04–2.65 Å, Nb–Ta 1.9 per nm² at 3.04–3.24 Å", "structure": {"cell_A": [[2.905, 8.994, 0.0], [-11.62, 0.0, 0.0], [0.0, 0.0, 38.4]], "symbols": "Ta Ta Ta N N N Ta Ta Ta N N N Ta Ta Ta N N N Ta Ta Ta N N N Ta Ta Ta N N N Ta Ta Ta N N N Ta Ta Ta N N N Ta Ta Ta N N N Ta Ta Ta N N N Ta Ta Ta N N N Ta Ta Ta N N N Ta Ta Ta N N N Ta Ta Ta N N N Ta Ta Ta N N N Ta Ta Ta N N N Ta Ta Ta N N N Ta Ta Ta N N N Ta Ta Ta N N N Ta Ta Ta N N N Ta Ta Ta N N N Al Nb C Nb C Nb C Nb Al Nb C Nb C Nb C Nb Al Nb C Nb C Nb C Nb Al Nb C Nb C Nb C Nb Al Nb C Nb C Nb C Nb Al Nb C Nb C Nb C Nb Al Nb C Nb C Nb C Nb Al Nb C Nb C Nb C Nb Al Nb C Nb C Nb C Nb Al Nb C Nb C Nb C Nb Al Nb C Nb C Nb C Nb Al Nb C Nb C Nb C Nb", "substrate_atoms": 120, "positions_from_the_learned_potential_A": [[-8.71, 0.01, 7.7], [-7.26, 6.02, 8.04], [-7.26, 3.0, 8.05], [-8.71, 4.51, 7.95], [-8.72, 7.41, 8.89], [-8.71, 1.61, 8.89], [-8.72, 4.5, 10.33], [-7.26, 1.49, 10.49], [-7.26, 7.51, 10.49], [-8.71, 0.0, 11.05], [-8.71, 2.79, 11.44], [-8.71, 6.21, 11.44], [-8.71, 0.0, 13.05], [-7.26, 6.0, 13.05], [-7.26, 3.0, 13.05], [-8.71, 4.5, 13.61], [-8.71, 7.23, 14.07], [-8.71, 1.77, 14.07], [-8.71, 4.5, 15.63], [-7.26, 1.5, 15.64], [-7.26, 7.5, 15.67], [-8.71, 0.0, 16.26], [-8.72, 2.75, 16.61], [-8.71, 6.24, 16.65], [-5.83, 8.95, 18.32], [-7.27, 5.98, 18.25], [-7.26, 3.0, 18.19], [-8.7, 4.48, 18.82], [-8.79, 7.15, 19.23], [-8.68, 1.79, 19.08], [-5.81, 0.01, 7.7], [-4.36, 6.02, 8.04], [-4.36, 3.0, 8.05], [-5.81, 4.51, 7.95], [-5.81, 7.41, 8.89], [-5.81, 1.61, 8.89], [-5.81, 4.5, 10.33], [-4.36, 1.49, 10.49], [-4.36, 7.51, 10.49], [-5.81, 0.0, 11.05], [-5.81, 2.79, 11.44], [-5.81, 6.21, 11.44], [-5.81, 0.0, 13.05], [-4.36, 6.0, 13.05], [-4.36, 3.0, 13.05], [-5.81, 4.5, 13.61], [-5.81, 7.23, 14.07], [-5.81, 1.77, 14.07], [-5.8, 4.51, 15.65], [-4.36, 1.5, 15.66], [-4.36, 7.5, 15.66], [-2.91, 8.99, 16.24], [-5.8, 2.75, 16.64], [-5.82, 6.26, 16.67], [-5.82, 0.0, 18.28], [-4.36, 6.0, 18.24], [-4.36, 3.0, 18.26], [-5.79, 4.53, 18.87], [-5.82, 7.15, 19.39], [-5.82, 1.79, 19.14], [-2.9, 0.01, 7.7], [-1.45, 6.02, 8.04], [-1.45, 3.0, 8.05], [-2.9, 4.51, 7.95], [-2.91, 7.41, 8.89], [-2.9, 1.61, 8.89], [-2.9, 4.5, 10.33], [-1.45, 1.49, 10.49], [-1.45, 7.51, 10.49], [-2.9, 0.0, 11.05], [-2.9, 2.79, 11.44], [-2.9, 6.21, 11.44], [-2.9, 0.0, 13.05], [-1.45, 6.0, 13.05], [-1.45, 3.0, 13.05], [-2.9, 4.5, 13.61], [-2.9, 7.23, 14.07], [-2.9, 1.77, 14.07], [-2.91, 4.48, 15.65], [-1.45, 1.49, 15.67], [-1.45, 7.49, 15.65], [-0.0, 8.98, 16.25], [-2.9, 2.73, 16.7], [-2.91, 6.24, 16.65], [0.03, 8.98, 18.31], [-1.46, 5.98, 18.2], [-1.45, 2.96, 18.28], [-2.9, 4.48, 19.0], [-2.92, 7.25, 19.26], [-2.92, 1.72, 19.41], [0.0, 0.01, 7.7], [1.45, 6.02, 8.04], [-10.17, 3.0, 8.05], [0.0, 4.51, 7.95], [-0.0, 7.41, 8.89], [0.0, 1.61, 8.89], [-0.0, 4.5, 10.33], [-10.16, 1.49, 10.49], [1.45, 7.51, 10.49], [-11.62, 0.0, 11.05], [0.0, 2.79, 11.44], [0.0, 6.21, 11.44], [0.0, 0.0, 13.05], [1.45, 6.0, 13.05], [-10.17, 3.0, 13.05], [-0.0, 4.5, 13.61], [0.0, 7.23, 14.07], [0.0, 1.77, 14.07], [-0.01, 4.47, 15.64], [-10.17, 1.49, 15.65], [1.45, 7.49, 15.65], [-8.72, 8.99, 16.27], [-0.01, 2.72, 16.67], [0.0, 6.23, 16.62], [-8.7, 8.98, 18.34], [1.45, 5.96, 18.2], [-10.16, 2.99, 18.22], [-0.03, 4.46, 18.82], [-0.03, 7.16, 19.12], [0.07, 1.82, 19.33], [-1.47, 2.77, 30.7], [-1.07, 1.0, 28.51], [0.3, 2.24, 27.35], [-1.47, 2.73, 26.05], [-1.06, 0.96, 24.75], [0.31, 2.2, 23.43], [-1.42, 2.74, 22.14], [-1.1, 1.0, 20.95], [-9.94, 3.52, 30.7], [-9.54, 1.75, 28.51], [-8.17, 2.99, 27.35], [-9.94, 3.48, 26.05], [-9.54, 1.71, 24.75], [-8.2, 2.92, 23.42], [-9.95, 3.42, 22.1], [-9.58, 1.62, 20.92], [-6.79, 4.27, 30.7], [-6.39, 2.5, 28.51], [-5.02, 3.74, 27.35], [-6.79, 4.23, 26.05], [-6.4, 2.45, 24.74], [-5.03, 3.7, 23.41], [-6.84, 4.16, 22.1], [-6.4, 2.37, 21.02], [-3.64, 5.02, 30.7], [-3.25, 3.25, 28.51], [-1.87, 4.49, 27.35], [-3.65, 4.98, 26.05], [-3.25, 3.23, 24.74], [-1.87, 4.46, 23.45], [-3.73, 4.94, 22.13], [-3.11, 3.24, 20.95], [-0.5, 5.77, 30.7], [-0.1, 4.0, 28.51], [1.27, 5.24, 27.35], [-0.5, 5.73, 26.05], [-0.09, 3.97, 24.74], [1.26, 5.23, 23.4], [-0.47, 5.73, 21.98], [-0.07, 3.98, 20.91], [-8.97, 6.52, 30.7], [-8.57, 4.75, 28.51], [-7.2, 5.99, 27.35], [-8.97, 6.48, 26.05], [-8.58, 4.7, 24.73], [-7.18, 5.93, 23.43], [-8.91, 6.41, 22.11], [-8.61, 4.64, 20.93], [-5.82, 7.26, 30.7], [-5.42, 5.5, 28.51], [-4.05, 6.74, 27.35], [-5.83, 7.23, 26.05], [-5.41, 5.47, 24.75], [-4.02, 6.7, 23.43], [-5.83, 7.16, 22.19], [-5.53, 5.41, 20.91], [-2.68, 8.01, 30.7], [-2.28, 6.25, 28.51], [-0.91, 7.49, 27.35], [-2.68, 7.98, 26.05], [-2.26, 6.22, 24.75], [-0.9, 7.41, 23.37], [-2.64, 7.94, 22.07], [-2.39, 6.09, 20.95], [0.47, 8.76, 30.7], [0.87, 7.0, 28.51], [2.24, 8.24, 27.35], [0.47, 8.73, 26.05], [0.87, 6.96, 24.74], [2.25, 8.2, 23.41], [0.45, 8.71, 22.14], [1.03, 7.06, 20.91], [-10.91, 0.52, 30.7], [-7.6, 7.75, 28.51], [-6.23, 8.99, 27.35], [-10.91, 0.48, 26.05], [-7.6, 7.7, 24.74], [-6.23, 8.96, 23.42], [-10.94, 0.42, 22.1], [-7.54, 7.67, 20.89], [-7.76, 1.27, 30.7], [-4.46, 8.5, 28.51], [-5.99, 0.74, 27.35], [-7.76, 1.23, 26.05], [-4.46, 8.46, 24.74], [-6.0, 0.67, 23.43], [-7.76, 1.09, 22.03], [-4.45, 8.22, 20.9], [-4.61, 2.02, 30.7], [-4.21, 0.25, 28.51], [-2.84, 1.49, 27.35], [-4.62, 1.98, 26.05], [-4.2, 0.21, 24.73], [-2.81, 1.47, 23.46], [-4.58, 1.98, 22.12], [-4.16, 0.28, 21.01]], "relaxed_positions_A": [[-8.71, 0.01, 7.7], [-7.26, 6.02, 8.04], [-7.26, 3.0, 8.05], [-8.71, 4.51, 7.95], [-8.72, 7.41, 8.89], [-8.71, 1.61, 8.89], [-8.72, 4.5, 10.33], [-7.26, 1.49, 10.49], [-7.26, 7.51, 10.49], [-8.71, 0.0, 11.05], [-8.71, 2.79, 11.44], [-8.71, 6.21, 11.44], [-8.71, 0.0, 13.05], [-7.26, 6.0, 13.05], [-7.26, 3.0, 13.05], [-8.71, 4.5, 13.61], [-8.71, 7.23, 14.07], [-8.71, 1.77, 14.07], [-8.71, 4.51, 15.64], [-7.26, 1.5, 15.64], [-7.26, 7.5, 15.66], [-8.72, 0.0, 16.21], [-8.71, 2.74, 16.63], [-8.72, 6.27, 16.66], [-5.82, 8.95, 18.27], [-7.28, 6.01, 18.26], [-7.26, 3.01, 18.21], [-8.69, 4.51, 18.82], [-8.81, 7.19, 19.25], [-8.7, 1.78, 19.08], [-5.81, 0.01, 7.7], [-4.36, 6.02, 8.04], [-4.36, 3.0, 8.05], [-5.81, 4.51, 7.95], [-5.81, 7.41, 8.89], [-5.81, 1.61, 8.89], [-5.81, 4.5, 10.33], [-4.36, 1.49, 10.49], [-4.36, 7.51, 10.49], [-5.81, 0.0, 11.05], [-5.81, 2.79, 11.44], [-5.81, 6.21, 11.44], [-5.81, 0.0, 13.05], [-4.36, 6.0, 13.05], [-4.36, 3.0, 13.05], [-5.81, 4.5, 13.61], [-5.81, 7.23, 14.07], [-5.81, 1.77, 14.07], [-5.81, 4.51, 15.65], [-4.36, 1.5, 15.65], [-4.36, 7.5, 15.65], [-2.91, 8.99, 16.22], [-5.81, 2.75, 16.64], [-5.82, 6.28, 16.67], [-5.81, 0.0, 18.27], [-4.36, 6.01, 18.24], [-4.36, 3.0, 18.24], [-5.78, 4.55, 18.84], [-5.82, 7.17, 19.38], [-5.83, 1.81, 19.15], [-2.9, 0.01, 7.7], [-1.45, 6.02, 8.04], [-1.45, 3.0, 8.05], [-2.9, 4.51, 7.95], [-2.91, 7.41, 8.89], [-2.9, 1.61, 8.89], [-2.9, 4.5, 10.33], [-1.45, 1.49, 10.49], [-1.45, 7.51, 10.49], [-2.9, 0.0, 11.05], [-2.9, 2.79, 11.44], [-2.9, 6.21, 11.44], [-2.9, 0.0, 13.05], [-1.45, 6.0, 13.05], [-1.45, 3.0, 13.05], [-2.9, 4.5, 13.61], [-2.9, 7.23, 14.07], [-2.9, 1.77, 14.07], [-2.91, 4.49, 15.65], [-1.45, 1.5, 15.66], [-1.45, 7.5, 15.65], [0.0, 8.99, 16.22], [-2.9, 2.72, 16.68], [-2.91, 6.26, 16.66], [0.01, 9.0, 18.28], [-1.47, 5.99, 18.21], [-1.45, 2.95, 18.27], [-2.91, 4.46, 18.93], [-2.91, 7.22, 19.28], [-2.93, 1.75, 19.36], [0.0, 0.01, 7.7], [1.45, 6.02, 8.04], [-10.17, 3.0, 8.05], [0.0, 4.51, 7.95], [-0.0, 7.41, 8.89], [0.0, 1.61, 8.89], [0.0, 4.5, 10.33], [-10.16, 1.49, 10.49], [1.45, 7.51, 10.49], [-11.62, 0.0, 11.05], [0.0, 2.79, 11.44], [0.0, 6.21, 11.44], [0.0, 0.0, 13.05], [1.45, 6.0, 13.05], [-10.17, 3.0, 13.05], [0.0, 4.5, 13.61], [0.0, 7.23, 14.07], [0.0, 1.77, 14.07], [-0.0, 4.48, 15.64], [-10.17, 1.5, 15.64], [1.45, 7.5, 15.64], [-8.71, 8.99, 16.21], [0.0, 2.72, 16.66], [-0.01, 6.25, 16.64], [-8.7, 9.0, 18.27], [1.43, 5.98, 18.21], [-10.16, 3.0, 18.23], [-0.03, 4.46, 18.83], [-0.05, 7.18, 19.16], [0.06, 1.79, 19.28], [-1.44, 2.75, 30.73], [-1.04, 0.98, 28.53], [0.33, 2.22, 27.37], [-1.44, 2.71, 26.08], [-1.03, 0.95, 24.76], [0.33, 2.22, 23.41], [-1.4, 2.74, 22.16], [-1.05, 1.01, 20.99], [-9.91, 3.5, 30.73], [-9.51, 1.73, 28.53], [-8.14, 2.97, 27.37], [-9.91, 3.46, 26.08], [-9.52, 1.7, 24.76], [-8.16, 2.93, 23.43], [-9.93, 3.43, 22.18], [-9.51, 1.65, 20.95], [-6.76, 4.25, 30.73], [-6.37, 2.48, 28.53], [-4.99, 3.72, 27.37], [-6.77, 4.21, 26.08], [-6.37, 2.45, 24.77], [-4.99, 3.71, 23.43], [-6.79, 4.15, 22.13], [-6.34, 2.35, 21.06], [-3.62, 5.0, 30.73], [-3.22, 3.23, 28.53], [-1.85, 4.47, 27.37], [-3.62, 4.96, 26.08], [-3.21, 3.21, 24.77], [-1.87, 4.45, 23.46], [-3.69, 4.95, 22.13], [-3.11, 3.25, 20.97], [-0.47, 5.74, 30.73], [-0.07, 3.98, 28.53], [1.3, 5.22, 27.37], [-0.47, 5.71, 26.08], [-0.07, 3.96, 24.77], [1.29, 5.21, 23.41], [-0.44, 5.73, 22.07], [-0.04, 3.99, 20.94], [-8.94, 6.49, 30.73], [-8.54, 4.73, 28.53], [-7.17, 5.97, 27.37], [-8.95, 6.46, 26.08], [-8.54, 4.69, 24.76], [-7.17, 5.94, 23.42], [-8.91, 6.4, 22.13], [-8.59, 4.61, 20.96], [-5.8, 7.24, 30.73], [-5.4, 5.48, 28.53], [-4.02, 6.72, 27.37], [-5.8, 7.21, 26.08], [-5.39, 5.45, 24.77], [-4.01, 6.69, 23.41], [-5.81, 7.14, 22.19], [-5.5, 5.39, 20.94], [-2.65, 7.99, 30.73], [-2.25, 6.23, 28.53], [-0.88, 7.47, 27.37], [-2.65, 7.96, 26.08], [-2.24, 6.21, 24.77], [-0.86, 7.44, 23.41], [-2.62, 7.96, 22.13], [-2.33, 6.16, 21.02], [0.5, 8.74, 30.73], [0.9, 6.98, 28.53], [2.27, 8.22, 27.37], [0.5, 8.71, 26.08], [0.91, 6.95, 24.76], [2.26, 8.2, 23.43], [0.49, 8.71, 22.16], [1.02, 7.05, 20.94], [-10.88, 0.5, 30.73], [-7.58, 7.73, 28.53], [-6.2, 8.96, 27.37], [-10.88, 0.46, 26.08], [-7.58, 7.69, 24.76], [-6.19, 8.94, 23.42], [-10.89, 0.42, 22.13], [-7.55, 7.65, 20.91], [-7.73, 1.25, 30.73], [-4.43, 8.48, 28.53], [-5.96, 0.72, 27.37], [-7.73, 1.21, 26.08], [-4.43, 8.45, 24.77], [-5.98, 0.67, 23.45], [-7.74, 1.12, 22.09], [-4.44, 8.26, 20.92], [-4.59, 2.0, 30.73], [-4.19, 0.23, 28.53], [-2.81, 1.47, 27.37], [-4.59, 1.96, 26.08], [-4.18, 0.21, 24.76], [-2.8, 1.46, 23.44], [-4.55, 1.96, 22.15], [-4.14, 0.24, 21.04]], "largest_force_eV_per_A": 0.041}, "notes_on_the_results": {"warnings": ["Alone, the slab of TaN has rearranged, moving an atom of Ta by 1.5 Å. Its bare levels are that slab's, and the work is measured against it.", "The method joins the film to the table's slab again only where under 0.5 J/m² of work is left, so this joined cell is the search's own, and may not be the lowest. A lower one would have a higher work, and could have another line-up and dipole.", "The comparison with measurements had each search's own bare slabs and joined cell, so it doesn't test a work that is found this way."], "why_null": "Values of work_of_separation_J_per_m2 that aren't known to be sound are left out."}, "run_times": ["structure search with the learned potential PET-MAD and D3 (216 atoms): 347 s on 16 vCPUs (AMD EPYC).", "r²SCAN+rVV10 relaxation of a slab in our DFT code, 5 runs (96 to 216 atoms): 130 to 1,615 s each on 16 vCPUs (Intel Xeon).", "r²SCAN+rVV10 single point of a slab in our DFT code, 2 runs (216 atoms): 274 to 492 s each on 60 vCPUs (Intel Xeon).", "r²SCAN+rVV10 single point of a slab in our DFT code, 3 runs (96 to 120 atoms): 77 to 201 s each on 16 vCPUs (Intel Xeon).", "r²SCAN+rVV10 single point of the table's slab in our DFT code (120 atoms): 383 s on 16 vCPUs (Intel Xeon)."]}